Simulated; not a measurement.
{"formula": "CuZn2InS4", "space_group": "I-42m", "property": "point defect", "of": {"defect": "Mg on Cu's site"}, "method": {"name": "r²SCAN supercell at one k-point, searched from several starting structures in PBEsol, corrected for its size, and set against HSE06's band edges", "program": "VASP 6.6.1, with our DFT code for the band edges and the permittivity, and pydefect 0.10.1 for the correction"}, "notes": ["Charges from +1 to −1 were calculated, in a supercell of 48 atoms whose images lie 10.2 Å apart. There, at one mean-value k-point, away from Γ, VASP relaxed ten defect structures with PBEsol, and then, with r²SCAN, the best at each charge that the defect held. A relaxation stops, often at its first step in the second functional, once it is predicted to gain under 4 meV more in the first or 8 meV in the second, and that gain is counted. One that runs out of steps may have up to 50 meV left. The size correction (after Kumagai and Oba) uses a static permittivity of 9.5 to 9.8 by axis.", "Only the nearest neighbours are listed, so longer bonds may be left out.", "The remaining notes are on the crystal's structure and ground state.", "r²SCAN puts Cu's and Ag's filled d levels too high, so such a compound's gap is typically 0.6 to 1.1 eV too narrow, and can close."], "caution": "Some of these results are doubtful; see the notes after them.", "values": {"host_band_gap_eV": 2.04, "stable_charges": [1, 0], "transition_levels": [{"charges": "+1/0", "above_valence_band_eV": 2.02, "below_conduction_band_eV": 0.03, "kind": "shallow donor"}], "formation_energy_with_fermi_level_at_valence_band_top_eV": {"+1": -0.8, "0": 1.22}, "formation_energy_with_fermi_level_in_mid_gap_eV": 0.22, "growth_for_these_energies": {"favours_the_defect": "most", "chemical_potentials_from_elements_at_0_K_eV": {"Mg": -2.2, "Cu": 0.0}, "in_equilibrium_with": ["elemental Cu", "solid CuInS₂ from the Materials Project", "solid MgIn₂S₄ from the Materials Project"]}}, "structure": {"cell": {"a": 5.454, "c": 10.958}, "sites": [["Cu", "2a", 0, 0, 0], ["Zn", "4d", 0, 0.5, 0.25], ["In", "2b", 0, 0, 0.5], ["S", "8i", 0.2362, 0.2362, 0.1286]], "relaxed_in": "r²SCAN", "starting_structure": "a calculated one from the Materials Project"}, "ground_state": {"method": "r²SCAN", "program": "our DFT code", "energy_above_hull_meV_per_atom": 5, "magnetic_order": "none"}, "notes_on_the_results": {"notes": ["Aligned by the mean electrostatic potential, HSE06's valence-band top lies 0.67 eV below r²SCAN's, and its conduction-band bottom 0.16 eV above r²SCAN's, whose gap is 1.21 eV with the supercell's settings. Unless it is said below, a deep level stays put while those edges move, so its depth changes by that edge's shift.", "The level (+1/0) is shallow: no deeper state of its electron was found by a search that began in PBEsol, and a hydrogen-like model with a calculated band mass of 0.18 free-electron masses binds it by roughly 0.027 eV.", "At a charge of +1, it has 4 S at 2.40 Å, where Cu had 4 S at 2.30 Å.", "These energies put the crystal 5 meV per atom above its competing phases of other formulas, which is within the functional's error, so it is taken as level with them, which narrows the chemical potentials' range or fixes them.", "With the Fermi level at the valence-band top, the formation energy is 4.14 eV at a charge of −1. By these runs that charge is never stable, and in a larger cell the defect may not keep it.", "With the Fermi level less than 0.80 eV above the valence-band top its energy is below zero, so it would form until it had pushed the Fermi level back."], "on_the_method": {"known_error": "Twenty donors' levels were 0.15 eV from measured ones on average, but the seven deeper than 0.1 eV were 0.4 off and the worst 1.4; formation energies were 0.5 eV off for Schottky and Frenkel pairs, nearly all in halides, and a like calculation of neutral oxygen vacancies was 0.8 eV off."}}, "run_times": {"this_property": ["Our DFT code, r²SCAN single point (8 atoms, 75 k-points): 5 s on 4 vCPUs (Intel Xeon 6975P-C).", "Our DFT code, HSE06 single point (8 atoms, 5×5×5 k-mesh): 33 s on 16 vCPUs (AMD EPYC).", "Our DFT code, r²SCAN single point with band energies (8 atoms, 147 k-points, bands at 4 k-points): 5 s on 4 vCPUs (Intel Xeon 6975P-C).", "Our DFT code, r²SCAN DFPT Γ-point phonons, permittivity and Born charges with their ground state (8 atoms, 147 k-points, further k-points of its own for the field's response): 79 s on 4 vCPUs (Intel Xeon 6975P-C).", "pydefect, finite-size charge corrections, 12 runs: 2 s each on 4 vCPUs (Intel Xeon), summing to 24 s.", "Its runs, timed or not, include those on the perfect crystal, and any on an element, but not those behind its hull of competing phases."]}}